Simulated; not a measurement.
{"formula": "YV2Co10", "space_group": "Immm", "property": "plasma frequency and Fermi velocity", "method": {"name": "r²SCAN", "program": "The DFT code and BoltzTraP2 26.3.1", "known_error": "In our tests on 28 metals, its plasma frequencies missed the measured ones by 13% in the median and were mostly too high, most of all in the magnets Fe and FeSn, at 1.7 and 2.6 times the measured."}, "notes": ["BoltzTraP2 interpolated the bands from 591 irreducible k-points. The sums over the Fermi surface are at 300 K, without spin–orbit coupling. The plasma frequency is Drude's, unscreened. All electrons are taken to have one mean free path λ, which isn't calculated. Correlations that make electrons heavier are left out.", "These are the figures of the magnetic order that is given, and can change much with that order.", "The remaining notes are on the crystal's structure and ground state.", "r²SCAN puts the magnetic metals Cr, Fe and Co too low in energy beside many of their compounds, so one that has been made can seem unstable, most of all where that element is among its competing phases.", "r²SCAN can give a metal moments that are too large, or that the real one lacks, and can choose the wrong order."], "values": {"plasma_frequency_eV": 2.34, "rms_fermi_velocity_1e5_m_per_s": 1.8, "resistivity_times_mean_free_path_1e-16_ohm_m2": 19.1, "lowest_plasma_frequency_eV": 2.09, "highest_plasma_frequency_eV": 2.65, "resistivity_times_mean_free_path_along_best_axis_1e-16_ohm_m2": 16.3, "resistivity_times_mean_free_path_along_worst_axis_1e-16_ohm_m2": 22.3, "spin_polarisation_of_current_percent": 24}, "structure": {"cell": {"a": 4.637, "b": 8.352, "c": 8.281}, "sites": [["Y", "2a", 0, 0, 0], ["V", "4i", 0, 0, 0.3653], ["Co", "4g", 0, 0.3601, 0], ["Co", "4h", 0, 0.2776, 0.5], ["Co", "4j", 0.5, 0, 0.2243], ["Co", "8k", 0.25, 0.25, 0.25]], "relaxed_in": "r²SCAN", "starting_structure": "a calculated one from the Materials Project"}, "ground_state": {"method": "r²SCAN", "program": "dft", "energy_above_hull_meV_per_atom": 50, "magnetic_order": "ferrimagnetic"}, "notes_on_the_results": {"notes": ["The plasma frequency is 2.65 eV along b, 2.23 along a and 2.09 along c, with a root mean square of 2.34.", "The resistivity times λ is 16.3 × 10⁻¹⁶ Ω m² along b, 19.5 along c and 22.3 along a, with a harmonic mean of 19.1.", "The mean plasma frequency is 1.84 eV for the majority spin and 1.44 eV for the minority spin, which add in squares. In these sums the two spins have 0.20 and 0.59 states per eV and atom, with root-mean-square velocities of 2.80 and 1.28 × 10⁵ m/s. With one relaxation time, the current's spin polarisation is 24%, in favour of the majority spin."]}, "run_times": {"this_property": ["r²SCAN single point with band energies, 6 runs (13 atoms, 540 k-points, spin-polarised): from 28 s (bands at 89 k-points) to 44 s (bands at 320 k-points) on 16 vCPUs (AMD EPYC), summing to 3.5 min.", "BoltzTraP2, band interpolation and Boltzmann transport, 3 runs (13 atoms, 22 bands): from 7 s (89 irreducible k-points) to 9 s (591 irreducible k-points) on 4 vCPUs (AMD EPYC), summing to 24 s.", "Together these used 58 vCPU-minutes."]}}